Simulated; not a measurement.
{"formula": "Y2Al2Ge", "space_group": "Cmcm", "property": "electric field gradients and quadrupole couplings", "method": {"name": "r²SCAN", "program": "dft", "known_error": "In our tests on 74 crystals, 83 quadrupole couplings of various elements lay typically 10% from the measured ones, and within 25% four times in five, though small ones can be far off."}, "notes": ["The gradients are for atoms at rest. Vzz is the tensor's principal value of largest size. A coupling is the size of eQVzz/h, for the isotope's tabulated quadrupole moment Q (Stone, IAEA, INDC(NDS)-0833, 2021). A site's number counts its element's sites in the structure's order."], "caution": "Some of these results are doubtful; see the notes after them.", "values": {"sites": {"Y1": {"Vzz_1e21_V_per_m2": -4.16, "asymmetry": 0.66}, "Y2": {"Vzz_1e21_V_per_m2": 1.04, "asymmetry": 0.38}, "Al1": {"Vzz_1e21_V_per_m2": 1.21, "asymmetry": 0.17, "Vzz_axis": "along a", "isotope": "27Al", "quadrupole_coupling_size_MHz": 4.3, "highest_NQR_line_MHz": 1.28}, "Al2": {"Vzz_1e21_V_per_m2": 2.18, "asymmetry": 0.03, "Vzz_axis": "along a", "isotope": "27Al", "quadrupole_coupling_size_MHz": 7.73, "highest_NQR_line_MHz": 2.32}, "Ge": {"Vzz_1e21_V_per_m2": 4.01, "asymmetry": 0.19, "isotope": "73Ge", "quadrupole_coupling_size_MHz": 19.0, "highest_NQR_line_MHz": 3.16}}}, "structure": {"cell": {"a": 3.94, "b": 26.037, "c": 4.371}, "sites": [["Y", "4c", 0, 0.0761, 0.25], ["Y", "4c", 0, 0.7044, 0.25], ["Al", "4c", 0, 0.379, 0.25], ["Al", "4c", 0, 0.4756, 0.25], ["Ge", "4c", 0, 0.8191, 0.25]], "relaxed_in": "r²SCAN", "starting_structure": "a guess, made by putting other elements into another crystal's structure, and relaxing or resizing it with learned potentials"}, "ground_state": {"method": "r²SCAN", "program": "dft", "energy_above_hull_meV_per_atom": 24, "magnetic_order": "none"}, "notes_on_the_results": {"notes": ["By Löwdin's projections, Al1's p orbital along the axis of Vzz holds 0.69 electrons, and the two across it 0.83 each on average; Al2's p orbital along the axis of Vzz holds 0.79 electrons, and the two across it 0.81 each on average. These counts move charge from anions to cations, so they compare only between sites with like neighbours, and to about 0.03 electron. In our tests an imbalance of under 0.2 electron followed the gradient poorly.", "At Y1, Y2 and Ge, a coarser mesh of k-points may change the gradient by up to a quarter, or by 0.04 × 10²¹ V/m² where it is small."]}, "run_times": {"this_property": ["r²SCAN single point with electric field gradients, 2 runs (10 atoms): 10 s (880 k-points) and 19 s (2,375 k-points) on 16 vCPUs (AMD EPYC).", "r²SCAN single point (10 atoms, 495 k-points): 10 s on 16 vCPUs (AMD EPYC).", "Together these used 10 vCPU-minutes."]}}